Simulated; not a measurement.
{"formula": "Mg6Pd7Al16", "space_group": "Fm-3m", "property": "optical response and colour of a metal", "method": {"name": "r²SCAN", "program": "dft", "known_error": "In our tests on 21 metals, its reflectance near 633 nm missed the measured one by 4 percentage points in the median, but by 19 to 28 in copper, TiN and AuAl₂, and in an earlier test by 38 in VN."}, "notes": ["The spectrum is that of independent particles, without local fields or spin–orbit coupling. The free electrons' damping isn't calculated, but taken as 0.1 eV. The transitions between bands are smeared by 0.1 eV, and their lifetimes, which would smooth peaks and dips, are left out.", "A reflectance is a flat surface's at normal incidence, and the colour is that of its mirror reflection in daylight. They and ε are means over polarisations. The film is free-standing and has that mean ε, and the sunlight is AM1.5G. The sphere is far smaller than the wavelength, and a value for a range is a mean over photon energy.", "The lowest plasmon is taken as the first energy at which ε₁ rises through zero with an ε₂ under 2, or under 5 if that zero is sharp. The strongest peak of energy loss can lie far higher. Over 8 eV ε₁ often grazes zero, so the plasmon can be many eV wide, and another zero could have counted. Its energy hasn't been tested against measurement."], "values": {"unscreened_plasma_energy_of_free_electrons_eV": 3.34, "lowest_plasmon_eV": 15.77, "interband_onset_eV": null, "reflectance_percent": {"450 nm": 59, "550 nm": 63, "633 nm": 66, "650 nm": 67}, "permittivity_at_633_nm": {"ε1": -11, "ε2": 23}, "interband_ε2": {"0.5 eV": 89, "0.75 eV": 45, "1 eV": 45, "1.25 eV": 47, "1.5 eV": 43, "2 eV": 22, "3 eV": 15, "5 eV": 5.2}, "plasmonic_quality_−ε1/ε2_at_633_nm": 0.48, "colour_CIELAB": {"L*": 83, "a*": 2, "b*": 4, "C*": 4}, "sunlight_absorbed_by_an_opaque_piece_percent": 34, "daylight_through_a_10_nm_film_percent": 21, "absorption_of_a_small_sphere_in_water_um2_per_um3": {"400 to 700 nm": 14, "700 to 1350 nm": 3.4}, "mean_interband_ε2_from_800_to_2500_nm": 49}, "structure": {"cell": {"a": 12.387}, "sites": [["Mg", "24e", 0.3119, 0, 0], ["Pd", "4a", 0, 0, 0], ["Pd", "24d", 0, 0.25, 0.25], ["Al", "32f", 0.1185, 0.1185, 0.1185], ["Al", "32f", 0.3297, 0.3297, 0.3297]], "relaxed_in": "r²SCAN", "starting_structure": "a guess, made by putting other elements into another crystal's structure, and relaxing or resizing it with learned potentials"}, "ground_state": {"method": "r²SCAN", "program": "dft", "energy_above_hull_meV_per_atom": 11, "magnetic_order": "none"}, "notes_on_the_results": {"notes": ["The mean ε₁ first rises through zero at 0.91 eV, but with an ε₂ of 46 that is too damped to count as a plasmon. The lowest zero that is sharp, or has little loss, is the plasmon at 15.77 eV.", "The mean ε₂ of the transitions between bands is already over 1 at 0.3 eV, the lowest energy that is looked at, so no onset is given. A clear window, in which it stays under 1 just above the plasmon, is looked for only where the plasmon lies under 5 eV.", "The absorption of a small sphere of it in water has no strong, clear peak between 0.5 and 5 eV, but rises to 100 μm² per μm³ by 5 eV. The sphere's plasmon needs ε₁ near −3.5 and a small ε₂."]}, "run_times": {"this_property": ["r²SCAN single point with independent-particle optics (29 atoms, 5×5×5 k-mesh, 294 bands, k·p interpolation between the k-points): 2.7 min on 4 vCPUs (Intel Xeon)."]}}